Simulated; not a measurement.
{"formula": "ErIrGa", "space_group": "Pnma", "property": "pair of antisites", "of": {"defect": "Ga and Ir on each other's sites", "charge": 0}, "method": {"name": "r²SCAN supercell, relaxed in a fixed cell", "program": "our DFT code", "known_error": "It wasn't checked against measurement; in our tests larger cells changed it by up to 0.52 eV, and may change it by more where the two atoms aren't neighbours or leave their sites."}, "notes": ["Two nearby atoms of unlike elements, from among Er, Ga and Ir, were exchanged in a supercell of 48 atoms that repeats every 10.2 Å, and all atoms were relaxed in the fixed cell.", "The values leave out spin–orbit coupling.", "The remaining notes are on the crystal's structure and ground state.", "Er is calculated as trivalent, with its 4f electrons held in the core, so their moment and levels are left out. Its PAW file is pslibrary's, regenerated with an added f projector that was set by agreement with VASP.", "The ground state's values with spin–orbit coupling are our DFT code's without it, plus the changes that VASP finds in r²SCAN, since our DFT code can't add it with our PAW files that hold 4f electrons in the core."], "structure": {"cell": {"a": 6.736, "b": 4.269, "c": 7.701}, "sites": [["Er", "4c", 0.0244, 0.25, 0.1867], ["Ir", "4c", 0.2683, 0.25, 0.887], ["Ga", "4c", 0.1544, 0.25, 0.5673]], "relaxed_in": "r²SCAN", "starting_structure": "a calculated one from the Materials Project"}, "values": {"energy_to_exchange_two_nearby_atoms_eV": 1.62}, "ground_state": {"method": "r²SCAN", "program": "our DFT code", "energy_above_hull_meV_per_atom": 0, "magnetic_order_without_4f_moments": "none"}, "notes_on_the_results": {"notes": ["The cheapest pair that stays exchanged is Ga–Ir (2.60 Å), whose exchange takes 1.62 eV.", "The mean distance to the atoms that were nearest to each site goes from 2.60 to 2.60 Å with Ir on Ga's site (3 Ir and 1 Ga, which end at 2.47 to 2.69 Å) and from 2.65 to 2.67 Å with Ga on Ir's site (1 Er, 1 Ir and 3 Ga, which end at 2.47 to 2.98 Å). Those atoms are each site's nearest before the swap, and needn't be so afterwards.", "A learned potential (PET-OMat) gave DFT its first guesses, and found no other low minimum by pushing the atoms around this pair, leaving aside any in which it goes back. Also relaxed: Ga–Ir (2.62 Å), 0.01 eV higher; Ga–Ir (2.58 Å), 0.05 eV higher; Er–Ga (3.17 Å), 0.74 eV higher; Er–Ga (3.06 Å), 0.75 eV higher; Er–Ga (3.10 Å), 0.92 eV higher. Part of that comparison is only on the relaxation's coarser k-points. Er–Ir (2.98 Å) and Er–Ir (2.96 Å) don't count, since on relaxing one of the two atoms goes back to its own site. A further pair was relaxed only with that potential, which puts Er–Ir (2.83 Å) higher, though it can misrank them."]}, "run_times": {"this_property": ["The learned potential PET-OMat, relaxations of a supercell with an antisite pair (48 atoms, 9 defect positions): 37 s on 16 vCPUs (AMD EPYC).", "Our DFT code, r²SCAN relaxation in a fixed cell, 9 runs (48 atoms, 16 k-points): from 35 s (4 steps) to 2.4 min (15 steps) on 16 vCPUs (AMD EPYC), summing to 9.1 min.", "Our DFT code, r²SCAN single point, 20 runs: from 13 s (12 atoms, 768 k-points) to 5.6 min (48 atoms, 192 k-points) on 16 vCPUs (AMD EPYC), summing to 30 min.", "Our DFT code, r²SCAN single point (12 atoms, 64 k-points): 10 s on 4 vCPUs (AMD EPYC).", "Together these used 10 vCPU-hours.", "Its runs, timed or not, include those on the perfect crystal."]}}